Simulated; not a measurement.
{"property": "binding of a point defect to a dislocation", "host": "GaSb", "host_structure": "zinc-blende", "dislocation": "30° Shockley partial", "burgers_vector": "1/6⟨112⟩, 2.50 Å long", "line": "⟨110⟩", "glide_plane": "{111}", "core": "Sb core", "form": "glide set, with its core atoms paired along the line", "defect": "Te in place of Sb", "series": ["Substitutes for Sb, and its vacancy, at the 30° Shockley partial (Sb core) in GaSb, by defect", "Te in place of Sb at the dislocations of GaSb, by dislocation"], "definition": "The defect's energy in the perfect crystal less that at its best place found at the core, each over the same cell without it, so that a positive value means attraction. The defect is defined by the atoms added and removed, and may take any shape. The main value has the Fermi level at the middle of each method's own gap, and on each side the charge that HSE06 makes stable there, among those found. The cores' own bands keep their filling.", "cell": "A periodic cell of 576 atoms, 17.3 Å long along the line, has two straight dislocations of opposite sign, joined by a ribbon of intrinsic stacking fault. Each lies 21 Å from the nearest other, and the cell was strained to cancel its mean stress, except along the line. The two cores are chemically unlike, and can carry opposite charges, which shifts each one's electrostatic potential. One dislocation takes the defect.", "method": "Plane-wave PAW DFT in our DFT code, at 0 K, with no vibrations or spin–orbit coupling. Every run has a cutoff of 330 eV (the middle of its fade, and below the program's default for many elements), with our DFT code's larger frozen core for Sb, and Gaussian smearing of 0.01 eV. r²SCAN relaxed the structures, at its own lattice. The values in HSE06 and a dielectric-dependent r²SCAN hybrid (6.4% exact exchange, which is 1/ε∞ in r²SCAN) are single points on those. Each supercell's energy follows our DFT code's search for lower electronic states, magnetic ones included. The reference is a perfect supercell of 576 atoms with the same length along the line. Forces are under 0.02 eV/Å, at the k-point (¼, ¼, ¼). Charged cells have Kumagai and Oba's correction, with r²SCAN's static permittivity (a mean of 16.8), and the two cells are aligned by the potential at the atoms farthest from the cores. A charge counts only where our own test finds its carriers bound to the defect, and not spread through the cell or along a core. A carrier that only a hybrid's own relaxation would trap is missed.", "search": "At the core the learned potential PET-MAD made 64 relaxations, from unlike sites and from random leaps. At each charge of the main search another learned potential relaxed 44 starts. DFT relaxed 19 structures: the lowest of those and some sites picked for their strain or bonding, and at other charges its own lowest and some with a bond opened, and some for their likeness to the crystal's best. The perfect crystal was searched likewise, with 3 in DFT.", "known_errors": "This kind of calculation missed its small check against measurements. In Si, r²SCAN binds neutral O 44% and neutral B 90% more strongly than measured, and neutral Au 53% more weakly, though measurements average over sites. A weaker check of sites, mostly against images of nitride alloys, passed with 9 of 10: in eight cases in GaN, AlN and diamond (four from one experiment) r²SCAN puts the solute on the observed side of the core, as its size alone would, and in GaN it picks the dislocation that gathers more Al, but not the one that gathers more Mg. Binding energies in other hosts, and the charge levels, are unchecked. In 15 repeats, a cell with 1.8 times the atoms changed r²SCAN's binding by 0.025 eV (3%) on average, and by up to 0.08 eV (20%) for a charged dopant in GaAs. In 5, a longer line changed it by 0.016 eV (1%) on average. In 29 random cases, two searches from different seeds, one twice as wide and neither with exchanges of atoms, gave main values within 0.05 eV in 25. For a vacancy and an interstitial in SiC they differed by 0.6 and 0.7 eV (19 and 66%). In 6 cases the energy at some charge differed by over 0.1 eV, so the other charges and the levels are less sure. On 67 bindings in 14 semiconductors, r²SCAN in VASP differed by 0.024 eV (2%) on average, and at most by 0.18 eV (43%), for Cu in InP. That leaves out five in which VASP ended in another spin state, and those in which it gave no value. In 58 tests of r²SCAN, PBEsol and RPBE on small cells, these settings gave forces within 0.5% of those at 600 eV with the default cores.", "doubts": ["A charged defect's binding here includes the electrostatic potential of a charged line, which depends on the distance to the other core, and in a real crystal on its screening.", "Some of these results are doubtful; see the notes after them."], "charge": {"at_the_core": -1, "in_the_perfect_crystal": 1}, "binding_energy_eV": {"r²SCAN": 0.42, "HSE06": 0.37, "dielectric-dependent r²SCAN hybrid": 0.45}, "agreement": "All find attraction. They span 0.08 eV, or 19% of their mean size.", "by_charge": {"+1": {"r²SCAN at the core": "4 Ga at 2.70–2.75 Å, 0.0 μB", "r²SCAN in the perfect crystal": "4 Ga at 2.76 Å, 0.0 μB", "binding_eV": {"r²SCAN": -0.02, "HSE06": -0.02}}, "0": {"r²SCAN at the core": "4 Ga at 2.70–2.79 Å, 1.0 μB, and metastable, as freeing carriers to a band gains 0.48 eV", "r²SCAN in the perfect crystal": "leaves electrons in a band"}, "−1": {"r²SCAN at the core": "3 Ga at 2.64–2.68 Å, 0.0 μB", "r²SCAN in the perfect crystal": "leaves electrons in a band"}}, "charge_levels": {"about": "Transitions between the charges that count, in eV above the perfect crystal's valence edge, so with no shallow, hydrogen-like ones. HSE06 has only the charges that r²SCAN makes stable in or near its gap, at the core or in the crystal. The core's are given only within the window in which the clean core stays neutral, as judged by the clean array's bands and by opening a bond to trap two carriers.", "r²SCAN": {"crystal's_gap": 0.42, "in_the_perfect_crystal": "none found", "window": [0.09, 0.36], "at_the_core": "none found", "binding_eV_with_the_Fermi_level_at_the_window's_ends": [0.19, 0.73]}, "HSE06": {"crystal's_gap": 0.78, "in_the_perfect_crystal": "none found", "window": [0.1, 0.65], "at_the_core": {"+1/−1": 0.19}, "binding_eV_with_the_Fermi_level_at_the_window's_ends": [-0.02, 0.89]}}, "by_place": {"about": "r²SCAN's binding at each unlike place that it relaxed, with the charge +1 there and in the perfect crystal. It leaves out 2 where the defect didn't hold that charge or the other dislocation changed, which may be lower.", "columns": ["x from the core's middle (Å)", "y", "the clean site's volume (% over the crystal's)", "nearest atoms", "binding (eV)"], "rows": [[10.6, 9.7, 0.1, "4 Ga at 2.76–2.77 Å", -0.01, "between the dislocations"], [1.2, -4.7, -4.3, "4 Ga at 2.70–2.75 Å", -0.02], [-2.1, 2.6, 4.3, "4 Ga at 2.76–2.90 Å", -0.07], [0.5, 6.1, 2.7, "4 Ga at 2.74–2.84 Å", -0.08], [0.5, 6.1, 2.5, "4 Ga at 2.74–2.84 Å", -0.08], [-2.0, 2.6, 6.0, "4 Ga at 2.79–2.87 Å", -0.09]]}, "structures_in_r²SCAN": {"about": "Of the main states. Atoms are given in Å from the guest, with z along the line, and at the core y normal to {111}. The crystal's nearest neighbours are 2.66 Å apart. A Löwdin charge depends on its basis, and suits only a comparison of the two places.", "clean_core": {"period_ang": 8.67, "in_8.67_ang_of_line": {"rings_of_3_4_5_or_7_atoms": {"5": 3}, "atoms_without_their_four_usual_neighbours": {"Sb bonded to 3 Ga and 1 Sb": 2}}, "shortest_and_longest_bonds_ang": {"Ga–Sb": [2.61, 2.76], "Sb–Sb": [2.93, 2.93]}, "least_and_greatest_bond_angle_deg": [92, 123]}, "at_the_core": {"ang_from_the_core's_middle": 1.2, "side": "the extra half-plane's (compressed)", "clean_site's_Voronoi_volume_percent_over_the_crystal's": 8.7, "clean_site's_neighbours": {"Ga": 3, "Sb": 1}, "electron's_potential_energy_at_the_clean_site_over_the_far_atoms'_eV": -0.37, "nearest_atoms": "3 Ga at 2.64–2.68 Å", "ang_off_its_site": 0.17, "host_atoms_that_moved_over_0.3_bonds": 1, "Lowdin_charge_e": 0.13, "moment_added_to_the_cell_muB": 0.0, "charge_correction_eV": 0.04, "atoms": ["Te 0.00 0.00 0.00", "Ga 2.42 1.05 0.18", "Ga 0.08 -2.59 0.55", "Ga -2.22 1.09 1.02", "Sb -3.47 0.18 -1.20", "Sb 1.30 -3.41 -1.67", "Ga -2.06 1.02 -3.31", "Sb 3.63 0.16 -2.01", "Sb 2.08 3.66 -0.29", "Sb -2.42 -3.42 0.78", "Sb 3.54 0.16 2.43", "Sb -1.83 3.71 1.44", "Sb 1.28 -3.35 2.76", "Ga 0.06 -2.47 -3.82", "Ga -3.61 -2.49 -1.37", "Sb -0.04 0.01 -4.65", "Sb -3.40 0.15 3.19"]}, "in_the_perfect_crystal": {"nearest_atoms": "4 Ga at 2.76 Å", "ang_off_its_site": 0.0, "host_atoms_that_moved_over_0.3_bonds": 0, "Lowdin_charge_e": 0.28, "moment_added_to_the_cell_muB": 0.0, "charge_correction_eV": 0.04, "atoms": ["Te 0.00 0.00 0.00", "Ga 2.60 0.92 0.00", "Ga -1.30 0.92 2.26", "Ga -1.30 0.92 -2.26", "Ga 0.00 -2.76 0.00", "Sb -3.78 -0.01 2.16", "Sb -1.25 3.56 2.16", "Sb -3.78 -0.01 -2.16", "Sb -1.25 3.56 -2.16", "Sb 0.02 -0.01 -4.35", "Sb 0.02 -0.01 4.35", "Sb 1.27 -3.54 2.19", "Sb -2.53 -3.54 0.00", "Sb 2.50 3.56 0.00", "Sb 3.76 -0.01 2.19", "Sb 3.76 -0.01 -2.19", "Sb 1.27 -3.54 -2.19"]}}, "notes_on_the_results": {"doubts": ["Our DFT code warned of gap_may_close in HSE06 and the dielectric-dependent r²SCAN hybrid."]}, "run_times": ["r²SCAN relaxation of the host alone in the dipole's cell, with a search for lower electronic states, in our DFT code (576 atoms): 65 s on one H100.", "a search of a defect's sites and shapes, with the learned potential PET-MAD, 2 runs (576 atoms): 174 to 233 s each on 16 vCPUs (AMD EPYC).", "r²SCAN relaxation of the defect in the dipole's cell, with a search for lower electronic states, in our DFT code, 19 runs (576 atoms): 64 to 146 s each on one H100.", "relaxations with a learned potential, and not DFT, 6 runs (576 atoms): 2 to 8 s each on one shared H100.", "r²SCAN relaxation of the host after the guest has left, in the dipole's cell, with a search for lower electronic states, in our DFT code (576 atoms): 70 s on one H100.", "HSE06 single point of the defect in the dipole's cell, with a search for lower electronic states, in our DFT code, 2 runs (576 atoms): 163 s each on one H100.", "HSE06 single point of the host alone in the dipole's cell, with a search for lower electronic states, in our DFT code (576 atoms): 136 s on one H100.", "r²SCAN relaxation of carriers that the clean core traps, in the dipole's cell, with a search for lower electronic states, in our DFT code, 2 runs (576 atoms): 65 to 72 s each on one H100.", "HSE06 single point of carriers that the clean core traps, in the dipole's cell, with a search for lower electronic states, in our DFT code (576 atoms): 144 s on one H100.", "dielectric-dependent r²SCAN hybrid single point of the defect in the dipole's cell, with a search for lower electronic states, in our DFT code (576 atoms): 187 s on one H100.", "dielectric-dependent r²SCAN hybrid single point of the host alone in the dipole's cell, with a search for lower electronic states, in our DFT code (576 atoms): 178 s on one H100.", "r²SCAN relaxation of the host alone in the perfect supercell, with a search for lower electronic states, in our DFT code (576 atoms): 57 s on one H100.", "r²SCAN relaxation of the defect in the perfect supercell, with a search for lower electronic states, in our DFT code, 3 runs (576 atoms): 64 to 129 s each on one H100.", "HSE06 single point of the defect in the perfect supercell, with a search for lower electronic states, in our DFT code (576 atoms): 163 s on one H100.", "HSE06 single point of the host alone in the perfect supercell, with a search for lower electronic states, in our DFT code (576 atoms): 136 s on one H100.", "dielectric-dependent r²SCAN hybrid single point of the defect in the perfect supercell, with a search for lower electronic states, in our DFT code (576 atoms): 189 s on one H100.", "dielectric-dependent r²SCAN hybrid single point of the host alone in the perfect supercell, with a search for lower electronic states, in our DFT code (576 atoms): 161 s on one H100."]}